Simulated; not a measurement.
{"formula": "Mg3CdTe4", "space_group": "P-43m", "property": "a dopant's or impurity's charge states, levels and formation energy", "of": {"defect": "Re on Mg's site"}, "series": ["Guests on Mg's site in Mg3CdTe4 (P-43m)", "Re on Mg's site in different crystals"], "results": {"r²SCAN+rVV10": {"method": {"name": "r²SCAN+rVV10 supercell at one k-point, searched from several starting structures in PBEsol, corrected for its size, and set against HSE06's band edges, with the energies of the states that are stable or nearly so from a larger supercell of 96 atoms", "program": "VASP 6.6.1 for the supercells and the alignment of the band edges, and our DFT code for the host's permittivities, gap in HSE06 and competing phases, with our own scripts for the search, the relaxations and the size correction", "known_error": "As it's run here, against 33 measured levels of 4d and 5d metals on a site (21 in Si or Ge), this method was 0.18 eV off on average, or 14% of the gap (35% at worst), and mostly too high, where guessing mid-gap is 26% off. Any that it didn't find in the gap (5) count as at its edge. That passed our mark. The tests of the method as it's run here weren't blind: the calculation, and our rules for which values count, were refined after results on those cases had been seen, though nothing was fitted to them. Formation energies were checked only for 8 interstitial 3d metals in Si, and were 0.43 eV (16%) from measured ones on average, and mostly too low.", "formation_energies": "They are VASP's, all raised by 0.04 eV, which is our DFT code's difference from it on single points at a charge of 0, each with its own elements. That is because VASP's PAW files here are lighter."}, "values": {"host_band_gap_in_HSE06_eV": 2.75, "stable_charges": [3, 2, 1, 0, -1], "transition_levels": [{"charges": "+3/+2", "above_valence_band_eV": 0.15, "below_conduction_band_eV": 2.6}, {"charges": "+2/+1", "above_valence_band_eV": 0.62, "below_conduction_band_eV": 2.13}, {"charges": "+1/0", "above_valence_band_eV": 1.19, "below_conduction_band_eV": 1.56}, {"charges": "0/-1", "above_valence_band_eV": 2.72, "below_conduction_band_eV": 0.04}], "formation_energy_with_fermi_level_at_valence_band_top_eV": {"+4": 2.69, "+3": 1.83, "+2": 1.99, "+1": 2.61, "0": 3.8, "-1": 6.51, "-2": 10.07}, "formation_energy_with_fermi_level_in_mid_gap_eV": 3.8, "growth_for_these_energies": {"favours_the_defect": "most", "chemical_potentials_from_elements_at_0_K_eV": {"Re": 0.0, "Mg": -1.81}, "in_equilibrium_with": ["elemental Re", "solid Re₂Te₅", "solid MgTe from the Materials Project"]}, "unpaired_electrons": {"+3": 2, "+2": null, "+1": null, "0": 5, "-1": 4}, "capture_of_a_carrier": {"charge_before": 2, "captures": "electron", "zero_phonon_line_eV": 2.13, "relaxation_energy_eV": 0.19, "mean_phonon_energy_meV": 25, "huang_rhys_factor": 7.7, "classical_barrier_to_nonradiative_capture_eV": 4.91, "emission_peak_if_radiative_eV": 1.94, "emission_width_at_300_K_eV": 0.24}}, "bader_charges": {"method": "Bader's partition of r²SCAN+rVV10's density in our DFT code, on VASP's structures and spins, in units of e. They are usually much smaller than formal charges.", "by_the_cell's_charge": {"+3": {"guest": 0.54, "atom_that_it_replaces": 1.6, "nearest_neighbours": [{"element": "Te", "count": 4, "mean_charge": -0.67, "in_the_perfect_crystal": -1.36}]}, "+2": {"guest": 0.5, "atom_that_it_replaces": 1.6, "nearest_neighbours": [{"element": "Te", "count": 4, "mean_charge": -0.78, "in_the_perfect_crystal": -1.36}]}, "+1": {"guest": 0.43, "atom_that_it_replaces": 1.6, "nearest_neighbours": [{"element": "Te", "count": 4, "mean_charge": -0.9, "in_the_perfect_crystal": -1.36}]}, "0": {"guest": 0.46, "atom_that_it_replaces": 1.6, "nearest_neighbours": [{"element": "Te", "count": 4, "mean_charge": -1.07, "in_the_perfect_crystal": -1.36}]}, "−1": {"guest": 0.2, "atom_that_it_replaces": 1.6, "nearest_neighbours": [{"element": "Te", "count": 4, "mean_charge": -1.09, "in_the_perfect_crystal": -1.36}]}}}, "second_code": {"method": "Our DFT code repeated the stable states in r²SCAN+rVV10 as single points on VASP's structures and spins, with its own PAW files and its own energies of the elements. It then searched each for a lower electronic state, with the spin free and the atoms held. The structures, the band edges, any change in a larger supercell and any hydrogen-like estimate are taken from the first calculation, so those aren't checked.", "levels_above_valence_band": {"(+3/+2)": {"VASP_eV": 0.15, "dft_eV": 0.15, "difference_as_percent_of_the_gap": 0.1}, "(+2/+1)": {"VASP_eV": 0.62, "dft_eV": 0.65, "difference_as_percent_of_the_gap": 1.0}, "(+1/0)": {"VASP_eV": 1.19, "dft_eV": 1.17, "difference_as_percent_of_the_gap": -0.9}, "(0/−1)": {"VASP_eV": 2.72, "dft_eV": 2.74, "difference_as_percent_of_the_gap": 0.7}}, "formation_energy_from_the_elements_in_mid_gap": {"VASP_eV": 5.56, "dft_eV": 5.61, "difference_as_percent": 0.8}, "search_by_charge": {"+3": "It found no state more than 0.05 eV lower.", "+2": "It found no state more than 0.05 eV lower.", "+1": "It found no state more than 0.05 eV lower.", "0": "It found no state more than 0.05 eV lower.", "−1": "It found no state more than 0.05 eV lower."}}, "g0w0": {"method": "Our DFT code ran G₀W₀ from r²SCAN, without spin–orbit coupling, on the host's own cell, with a k-mesh of 3×3×3, and on the defect's closed shells, with the supercell's 48 sites and one k-point. A closed shell's quasiparticle gives the level with the atoms held, and our own code corrects that for the cell's size, taking its charge as a point. VASP's energy of the relaxation that follows is added where an electron leaves, and subtracted where one arrives. A level that takes several electrons at once is the mean of its steps. These levels weren't converged in the cell's size or checked against measurements, and a d or f level can depend strongly on the functional from which G₀W₀ starts.", "host's_gap_eV": 3.29, "levels": {"(+2/+1)": {"r²SCAN+rVV10's_level_as_percent_of_HSE06's_gap": 23, "G₀W₀'s_level_above_its_valence_band_eV": 0.92, "as_percent_of_its_gap": 28, "steps": [{"from_charge": 1, "to_charge": 2, "G₀W₀'s_level_with_the_atoms_held_eV": 0.68, "r²SCAN+rVV10's_relaxation_energy_eV": 0.22, "change_in_a_larger_supercell_eV": 0.02}]}}}}, "HSE06": {"method": {"name": "HSE06 supercell at one k-point, with the atoms relaxed from where r²SCAN+rVV10 left them after a search in PBEsol, and also from where the other hybrid did, and corrected for its size, with r²SCAN+rVV10's changes of energy in a larger supercell of 96 atoms", "program": "Our DFT code, after the semilocal runs in VASP 6.6.1, with our own scripts for the search, the relaxations and the size correction", "known_error": "As it's run here, against 33 measured levels of 4d and 5d metals on a site (21 in Si or Ge), this method was 0.12 eV off on average, or 10% of the gap (32% at worst), and mostly too high, where guessing mid-gap is 26% off. Any that it didn't find in the gap (6) count as at its edge. That passed our mark. The tests of the method as it's run here weren't blind: the calculation, and our rules for which values count, were refined after results on those cases had been seen, though nothing was fitted to them."}, "values": {"host_band_gap_eV": 2.75, "stable_charges": [2, 1, 0], "transition_levels": [{"charges": "+2/+1", "above_valence_band_eV": 0.41, "below_conduction_band_eV": 2.34}, {"charges": "+1/0", "above_valence_band_eV": 1.0, "below_conduction_band_eV": 1.75}], "capture_of_a_carrier": {"charge_before": 1, "captures": "electron", "zero_phonon_line_eV": 1.75, "relaxation_energy_eV": 0.43, "mean_phonon_energy_meV": 18, "huang_rhys_factor": 23.4, "classical_barrier_to_nonradiative_capture_eV": 1.03, "emission_peak_if_radiative_eV": 1.33, "emission_width_at_300_K_eV": 0.36}}}, "DD-RSH-CAM": {"method": {"name": "DD-RSH-CAM supercell at one k-point, with the atoms relaxed from where r²SCAN+rVV10 left them after a search in PBEsol, and corrected for its size, with r²SCAN+rVV10's changes of energy in a larger supercell of 96 atoms", "program": "Our DFT code, after the semilocal runs in VASP 6.6.1, with our own scripts for the search, the relaxations and the size correction", "known_error": "As it's run here, against 31 measured levels of 4d and 5d metals on a site (21 in Si or Ge), this method was 0.17 eV off on average, or 13% of the gap (32% at worst), and mostly too high, where guessing mid-gap is 25% off. Any that it didn't find in the gap (6) count as at its edge. That passed our mark. It gave no value for 2 more. The tests of the method as it's run here weren't blind: the calculation, and our rules for which values count, were refined after results on those cases had been seen, though nothing was fitted to them."}, "values": {"host_band_gap_eV": 3.35, "stable_charges": [3, 2, 1, 0, -1], "transition_levels": [{"charges": "+3/+2", "above_valence_band_eV": 0.04, "below_conduction_band_eV": 3.31}, {"charges": "+2/+1", "above_valence_band_eV": 0.44, "below_conduction_band_eV": 2.92}, {"charges": "+1/0", "above_valence_band_eV": 1.06, "below_conduction_band_eV": 2.3}, {"charges": "0/-1", "above_valence_band_eV": 3.32, "below_conduction_band_eV": 0.03}], "capture_of_a_carrier": {"charge_before": 1, "captures": "electron", "zero_phonon_line_eV": 2.3, "relaxation_energy_eV": 0.43, "mean_phonon_energy_meV": 19, "huang_rhys_factor": 22.5, "classical_barrier_to_nonradiative_capture_eV": 2.05, "emission_peak_if_radiative_eV": 1.87, "emission_width_at_300_K_eV": 0.36}}}}, "agreement": "The functionals r²SCAN+rVV10, HSE06 and DD-RSH-CAM agree that this defect can turn positive (a donor level), but not on whether it can also turn negative (an acceptor level): in r²SCAN+rVV10 and DD-RSH-CAM it is stable at a charge of +3, +2, +1, 0 and −1; in HSE06 at +2, +1 and 0. A level counts here however deep it is, and needn't dope the crystal. Of the levels that can be compared, (+1/0) differs most: r²SCAN+rVV10, HSE06 and DD-RSH-CAM put it 43%, 36% and 32% of the way up their gaps, and differ by 11% of the gap. These results aren't independent: the hybrids start from r²SCAN+rVV10's structures and spins, or from each other's, and try no other charge, and r²SCAN+rVV10 takes HSE06's band edges. At a charge of +2 their spins differ, with a net moment of 1 μB in r²SCAN+rVV10, 1 μB in HSE06 and 3 μB in DD-RSH-CAM. At a charge of +1 their spins differ, with a net moment of 0 μB in r²SCAN+rVV10, 4 μB in HSE06 and 4 μB in DD-RSH-CAM.", "formation_energy_from_the_elements_in_mid_gap": {"about": "The guest comes from its element at 0 K, and any atom that it replaces returns to its own, so no compound limits their chemical potentials. The Fermi level is in the middle of HSE06's gap, and each method has its own lowest charge there. The elements have r²SCAN's structures and magnetic orders in each method, but for weak moments and moves worth under 0.05 eV, and any change that r²SCAN found in a larger supercell is added in each. Unless it's noted otherwise, the r²SCAN and rev-vdW-DF2 values are VASP's, shifted by our DFT code's difference from it on single points in r²SCAN. The HSE06 value comes from the same code and supercells as its levels, with no dispersion forces. The rev-vdW-DF2 value comes from single points in VASP on r²SCAN's structures and spins, at each charge within 0.5 eV of the lowest in r²SCAN. HSE06's and rev-vdW-DF2's formation energies haven't been checked against measurements. The charge in mid-gap is 0 in r²SCAN+rVV10, 0 in HSE06, +1 in rev-vdW-DF2. HSE06's value rests on elemental Re, and a hybrid is poorly suited to a metal with partly filled d bands.", "r²SCAN+rVV10": {"program": "VASP, shifted towards our DFT code", "charge": 0, "energy_eV": 5.61}, "HSE06": {"program": "our DFT code", "charge": 0, "energy_eV": 5.05, "by_charge_with_fermi_level_at_valence_band_top_eV": {"+2": 3.63, "+1": 4.04, "0": 5.05}}, "rev-vdW-DF2": {"program": "VASP, shifted towards our DFT code", "charge": 1, "energy_eV": 5.7}, "agreement": {"on_the_sign": "they agree", "spread_eV": 0.65, "spread_as_percent_of_the_mean_size": 12}}, "explaining_quantities": {"about": "These are for the first supercell, and the charges that came out stable, except those whose energy is only an estimate. Each functional relaxes from the last one's structure, and stops once it's predicted to gain under 8 meV more (16 in r²SCAN, after its first step), so distances may be a few hundredths of an Å off its own minimum, or still the last one's. One k-point can split bonds that should be equal, by as much as 6% for a soft centre in a narrow gap, and so a splitting of that size doesn't show a real distortion. A guest's move off its site may be false too. Orbitals are Kohn–Sham ones at the supercell's one k-point, which misses the band edges, and count from that functional's own valence-band top with no correction for the cell's charge, so they aren't transition levels. The nearest atoms needn't all be bonded.", "host_band_edges_on_r²SCAN+rVV10's_structure_with_the_mean_potentials_aligned": {"r²SCAN+rVV10": {"valence_band_top_eV": 0.0, "conduction_band_bottom_eV": 2.4}, "HSE06": {"valence_band_top_eV": -0.29, "conduction_band_bottom_eV": 2.46}}, "host_static_permittivity_in_r²SCAN_principal_values": [7.9, 7.9, 7.9], "r²SCAN+rVV10": {"moments_and_shares": "within VASP's atomic spheres", "nearest_atoms_of_the_replaced_atom_Å": {"Te": [2.79, 2.78, 2.79, 2.79]}, "by_charge": {"+3": {"nearest_atoms_Å": {"Te": [2.58, 2.58, 2.58, 2.58]}, "guest_off_its_site_Å": 0.02, "largest_move_of_a_host_atom_Å": 0.23, "the_cell's_moment_μB": 2, "moment_on_the_guest_μB": 1.45, "highest_filled_orbital": {"eV": -0.29, "percent_on_the_guest": 31}, "lowest_empty_orbital": {"eV": 0.65, "percent_on_the_guest": 71}}, "+2": {"is_settled": false, "nearest_atoms_Å": {"Te": [2.6, 2.6, 2.6, 2.61]}, "guest_off_its_site_Å": 0.01, "largest_move_of_a_host_atom_Å": 0.19, "the_cell's_moment_μB": 1, "moment_on_the_guest_μB": 0.78, "highest_filled_orbital": {"eV": 0.48, "percent_on_the_guest": 69}, "lowest_empty_orbital": {"eV": 0.84, "percent_on_the_guest": 77}}, "+1": {"is_settled": false, "nearest_atoms_Å": {"Te": [2.62, 2.62, 2.63, 2.63]}, "guest_off_its_site_Å": 0.01, "largest_move_of_a_host_atom_Å": 0.17, "the_cell's_moment_μB": 0, "highest_filled_orbital": {"eV": 0.74, "percent_on_the_guest": 78}, "lowest_empty_orbital": {"eV": 1.71, "percent_on_the_guest": 72}}, "0": {"nearest_atoms_Å": {"Te": [2.75, 2.75, 2.75, 2.75]}, "guest_off_its_site_Å": 0.0, "largest_move_of_a_host_atom_Å": 0.04, "the_cell's_moment_μB": 5, "moment_on_the_guest_μB": 3.7, "highest_filled_orbital": {"eV": 0.87, "percent_on_the_guest": 59}, "lowest_empty_orbital": {"eV": 2.33, "percent_on_the_guest": 79}}, "-1": {"nearest_atoms_Å": {"Te": [2.72, 2.72, 2.72, 2.72]}, "guest_off_its_site_Å": 0.0, "largest_move_of_a_host_atom_Å": 0.08, "the_cell's_moment_μB": 4, "moment_on_the_guest_μB": 2.94, "highest_filled_orbital": {"eV": 2.28, "percent_on_the_guest": 79}, "lowest_empty_orbital": {"eV": 2.98, "percent_on_the_guest": 59}}}}, "HSE06": {"moments_and_shares": "Hirshfeld's and Voronoi's, in our DFT code", "nearest_atoms_of_the_replaced_atom_Å": {"Te": [2.79, 2.78, 2.79, 2.79]}, "by_charge": {"+2": {"nearest_atoms_Å": {"Te": [2.58, 2.58, 2.58, 2.58]}, "guest_off_its_site_Å": 0.01, "largest_move_of_a_host_atom_Å": 0.21, "the_cell's_moment_μB": 1, "moment_on_the_guest_μB": 0.77, "highest_filled_orbital": {"eV": 0.28, "percent_on_the_guest": 43}, "lowest_empty_orbital": {"eV": 1.41, "percent_on_the_guest": 58}}, "+1": {"nearest_atoms_Å": {"Te": [2.68, 2.68, 2.68, 2.68]}, "guest_off_its_site_Å": 0.01, "largest_move_of_a_host_atom_Å": 0.21, "the_cell's_moment_μB": 4, "moment_on_the_guest_μB": 3.11, "highest_filled_orbital": {"eV": 0.42, "percent_on_the_guest": 34}, "lowest_empty_orbital": {"eV": 1.6, "percent_on_the_guest": 43}}, "0": {"nearest_atoms_Å": {"Te": [2.77, 2.77, 2.77, 2.77]}, "guest_off_its_site_Å": 0.0, "largest_move_of_a_host_atom_Å": 0.02, "the_cell's_moment_μB": 5, "moment_on_the_guest_μB": 3.94, "highest_filled_orbital": {"eV": 0.72, "percent_on_the_guest": 38}, "lowest_empty_orbital": {"eV": 3.0, "percent_on_the_guest": 58}}}}, "DD-RSH-CAM": {"moments_and_shares": "Hirshfeld's and Voronoi's, in our DFT code", "nearest_atoms_of_the_replaced_atom_Å": {"Te": [2.78, 2.78, 2.78, 2.78]}, "by_charge": {"+3": {"nearest_atoms_Å": {"Te": [2.55, 2.55, 2.56, 2.56]}, "guest_off_its_site_Å": 0.02, "largest_move_of_a_host_atom_Å": 0.24, "the_cell's_moment_μB": 2, "moment_on_the_guest_μB": 1.62, "highest_filled_orbital": {"eV": -0.41, "percent_on_the_guest": 5}, "lowest_empty_orbital": {"eV": 1.64, "percent_on_the_guest": 39}}, "+2": {"nearest_atoms_Å": {"Te": [2.61, 2.61, 2.62, 2.62]}, "guest_off_its_site_Å": 0.09, "largest_move_of_a_host_atom_Å": 0.24, "the_cell's_moment_μB": 3, "moment_on_the_guest_μB": 2.51, "highest_filled_orbital": {"eV": 0.04, "percent_on_the_guest": 24}, "lowest_empty_orbital": {"eV": 1.71, "percent_on_the_guest": 39}}, "+1": {"nearest_atoms_Å": {"Te": [2.69, 2.69, 2.7, 2.7]}, "guest_off_its_site_Å": 0.01, "largest_move_of_a_host_atom_Å": 0.19, "the_cell's_moment_μB": 4, "moment_on_the_guest_μB": 3.33, "highest_filled_orbital": {"eV": 0.24, "percent_on_the_guest": 26}, "lowest_empty_orbital": {"eV": 1.93, "percent_on_the_guest": 40}}, "0": {"nearest_atoms_Å": {"Te": [2.81, 2.81, 2.81, 2.81]}, "guest_off_its_site_Å": 0.0, "largest_move_of_a_host_atom_Å": 0.03, "the_cell's_moment_μB": 5, "moment_on_the_guest_μB": 4.14, "highest_filled_orbital": {"eV": 0.5, "percent_on_the_guest": 30}, "lowest_empty_orbital": {"eV": 3.84, "percent_on_the_guest": 51}}, "-1": {"nearest_atoms_Å": {"Te": [2.75, 2.75, 2.75, 2.75]}, "guest_off_its_site_Å": 0.0, "largest_move_of_a_host_atom_Å": 0.08, "the_cell's_moment_μB": 4, "moment_on_the_guest_μB": 3.26, "highest_filled_orbital": {"eV": 2.39, "percent_on_the_guest": 66}, "lowest_empty_orbital": {"eV": 4.23, "percent_on_the_guest": 10}}}}}, "structure": {"host": {"relaxed_in": "r²SCAN+rVV10", "relaxed_by": "our DFT code", "cell": {"a": 6.458}, "sites": [["Mg", "3c", 0, 0.5, 0.5], ["Cd", "1a", 0, 0, 0], ["Te", "4e", 0.2529, 0.2529, 0.2529]], "starting_structure": "an ordered model of a disordered alloy, made by putting other elements into a structure from the Materials Project or the Crystallography Open Database and relaxing it with the learned potential PET-OMat"}, "defect_in_r²SCAN+rVV10": {"supercell_vectors_Å": [[6.458, -6.458, 6.458], [6.458, -6.458, -6.458], [6.458, 12.917, 0.0]], "the_16_nearest_atoms_from_the_guest_by_charge_Å": {"+3": [["Te", 1.49, 1.49, 1.49], ["Te", -1.48, -1.5, 1.49], ["Te", 1.47, -1.5, -1.5], ["Te", -1.47, 1.5, -1.5], ["Mg", -3.26, -0.12, -3.26], ["Mg", 3.27, 0.11, -3.26], ["Mg", -3.27, 3.28, 0.08], ["Mg", -3.3, 0.07, 3.25], ["Mg", 3.31, -0.08, 3.25], ["Mg", 3.27, -3.29, 0.08], ["Mg", -3.3, -3.27, -0.12], ["Mg", 3.31, 3.26, -0.12], ["Cd", -0.11, 3.34, 3.3], ["Cd", 0.18, 3.33, -3.32], ["Cd", 0.12, -3.36, 3.3], ["Cd", -0.17, -3.34, -3.32]], "+2, not settled": [["Te", 1.5, 1.5, 1.5], ["Te", -1.49, -1.51, 1.5], ["Te", -1.5, 1.5, -1.52], ["Te", 1.49, -1.51, -1.51], ["Mg", -3.25, -0.1, -3.23], ["Mg", 3.25, 0.08, -3.23], ["Mg", -3.25, 3.25, 0.06], ["Mg", -3.28, 0.06, 3.22], ["Mg", 3.28, -0.07, 3.22], ["Mg", 3.28, 3.23, -0.09], ["Cd", -0.07, 3.27, 3.24], ["Cd", 0.12, 3.26, -3.26], ["Mg", -3.28, -3.25, -0.09], ["Mg", 3.26, -3.27, 0.06], ["Cd", -0.11, -3.28, -3.26], ["Cd", 0.07, -3.3, 3.25]], "+1, not settled": [["Te", 1.53, 1.5, 1.5], ["Te", -1.53, -1.51, 1.51], ["Te", -1.53, 1.51, -1.51], ["Te", 1.53, -1.51, -1.5], ["Mg", -3.22, -0.06, -3.21], ["Mg", 3.22, 0.05, -3.22], ["Mg", -3.22, 3.23, 0.05], ["Cd", 0.06, 3.22, -3.23], ["Mg", -3.23, -3.23, -0.05], ["Mg", 3.24, 3.22, -0.06], ["Cd", -0.04, 3.23, 3.23], ["Mg", -3.23, 0.04, 3.23], ["Cd", -0.05, -3.24, -3.22], ["Mg", 3.23, -0.05, 3.23], ["Mg", 3.22, -3.24, 0.05], ["Cd", 0.04, -3.25, 3.22]], "0": [["Te", 1.6, -1.58, -1.59], ["Te", -1.6, 1.57, -1.59], ["Te", -1.59, -1.58, 1.59], ["Te", 1.6, 1.58, 1.59], ["Mg", -3.22, 3.21, 0.01], ["Mg", 3.21, -3.22, 0.01], ["Mg", 3.21, 3.22, 0.0], ["Mg", -3.21, -3.23, 0.01], ["Mg", -3.21, 0.0, 3.22], ["Mg", -3.22, -0.01, -3.21], ["Mg", 3.22, 0.01, -3.22], ["Mg", 3.22, -0.01, 3.23], ["Cd", -0.01, 3.23, 3.24], ["Cd", 0.0, 3.23, -3.24], ["Cd", 0.02, -3.24, 3.24], ["Cd", 0.0, -3.24, -3.25]], "-1": [["Te", -1.6, -1.56, 1.55], ["Te", 1.61, -1.55, -1.55], ["Te", 1.6, 1.56, 1.55], ["Te", -1.61, 1.55, -1.55], ["Mg", 3.18, 0.0, 3.21], ["Cd", 0.04, 3.2, 3.2], ["Cd", -0.05, -3.21, 3.2], ["Mg", -3.19, 0.0, 3.21], ["Mg", 3.19, 3.22, 0.0], ["Mg", -3.2, -3.22, 0.0], ["Cd", -0.08, 3.2, -3.21], ["Cd", 0.08, -3.2, -3.21], ["Mg", 3.2, -3.22, -0.01], ["Mg", 3.2, 0.0, -3.22], ["Mg", -3.21, 0.01, -3.22], ["Mg", -3.22, 3.21, -0.01]]}}}, "notes": {"on all the methods": ["Charges from +5 to −3 were calculated, in a supercell of 48 atoms whose images lie 11.2 Å apart. There, at one mean-value k-point, away from Γ, VASP relaxed 59 defect structures with PBEsol, and then, with r²SCAN+rVV10, the best at each charge that the defect held. A relaxation stops, often at its first step in the second functional, once it is predicted to gain under 4 meV more in the first or 8 meV in the second (16 after its first step), and that gain is counted. One that runs out of steps may have up to 50 meV left. The size correction (after Kumagai and Oba) uses a static permittivity of 7.9. Of the structures in PBEsol, 20 began from random distortions, at charges of +3, +2, +1, 0 and −1. Where PBEsol left other forms near the best there, the lowest few were relaxed in r²SCAN+rVV10 too. That stage found no clearly lower state that is counted. Afterwards the best structure was relaxed again in r²SCAN+rVV10 with another net moment: 2 μB at +1 and 5 μB at 0. Such starting structures were picked by the spins that a hybrid or a second code had found in a first pass, by close d orbitals, or by the next charge's new spin. That gave a lower state, in the first supercell by 0.52 eV at 0 (from 3 to 5 μB).", "Only the nearest neighbours are listed, so longer bonds may be left out.", "Every value leaves out spin–orbit coupling, which in r²SCAN+rVV10 narrows the host's gap by 0.26 eV (11%). It is strong in the 5d shell of Re, so any level or spin that involves that shell is less sure.", "The host was relaxed with its symmetry kept. On a coarser k-mesh that both codes took, VASP's gap with the supercell's PAW files differs from our DFT code's in HSE06 by −0.081 eV (−3.0%), and in DD-RSH-CAM by −0.085 eV (−2.5%). The conduction-band bottom is set by our DFT code's gap, so depths below it from VASP's cells would change by as much against VASP's own.", "DD-RSH-CAM's share of exact exchange comes from the electronic permittivity in r²SCAN, and wasn't made self-consistent. Fitted to the screening in the random-phase approximation on r²SCAN's bands, its inverse range is 1.11 Å⁻¹.", "The search can still miss a lower structure. In 91 settled defects of a random sample, twelve further random starting structures at each charge that they held lowered the least energy at some Fermi level by over 0.1 eV in 11, in r²SCAN's first supercell. The median of those falls was 0.4 eV (17% of the gap), and the largest 1.9 eV. Counting unstable charges too, 27 of 424 states fell by over 0.1 eV. This record's values include no such further random structures.", "To scale any error here, 0.1 eV is 3.6% of this crystal's gap in HSE06. The tests and other runs of ours that the methods' notes cite mostly used earlier builds of the programs."], "on r²SCAN+rVV10": ["Aligned by the mean electrostatic potential, HSE06's valence-band top lies 0.29 eV below r²SCAN+rVV10's, and its conduction-band bottom 0.06 eV above r²SCAN+rVV10's, whose gap is 2.40 eV with the supercell's settings. Unless it is said below, a deep level stays put while those edges move, so its depth changes by that edge's shift.", "With r²SCAN+rVV10, VASP also relaxed the states that are stable or nearly so in a larger supercell, of 96 atoms whose images lie 15.8 Å apart, and corrected them likewise. That changed their energies by −0.11 eV at +3, −0.06 eV at +2, −0.04 eV at +1, −0.01 eV at 0 and −0.02 eV at −1. The results include those changes, while the structures and the relaxation that follows a capture are the first cell's. Any other charge takes the change of the nearest one that was repeated. Counting from the valence-band top, the first cell alone gave (+3/+2) at 0.10 eV; (+2/+1) at 0.60 eV; (+1/0) at 1.16 eV; (0/−1) at 2.73 eV.", "At a charge of +3, with two unpaired electrons and 88% of the atoms' spin on one Re, it has 4 Te at 2.58 Å, where Mg had 4 Te at 2.79 Å. At a charge of +2, with one unpaired electron and 91% of the atoms' spin on one Re, it has 4 Te at 2.60 Å, where Mg had 4 Te at 2.79 Å. At a charge of +1, it has 4 Te at 2.62 Å, where Mg had 4 Te at 2.79 Å. At a charge of 0, with five unpaired electrons and 93% of the atoms' spin on one Re, it has 4 Te at 2.75 Å, where Mg had 4 Te at 2.79 Å. At a charge of −1, with four unpaired electrons and 96% of the atoms' spin on one Re, it has 4 Te at 2.72 Å, where Mg had 4 Te at 2.79 Å.", "These energies put the crystal 1 meV per atom above its competing phases of other formulas, which is within the functional's error, so it is taken as level with them, which narrows the chemical potentials' range or fixes them.", "At a charge of +2 the defect can capture an electron from the conduction-band bottom, which frees 2.13 eV. The atoms then move, by 2.2 amu^½ Å in mass-weighted distance, and give 0.19 eV to phonons, so the emission peaks at 1.94 eV. Of that relaxation, 0.08 eV is the correction for the cell's size, mostly for the ions' polarisation beyond it. The motion and its forces are only those within the cell. By the forces that set off that motion, the phonons' mean energy is 25 meV, and so the Huang–Rhys factor is 7.7. That makes the band 0.16 eV wide at half its height in the cold, and 0.24 eV at 300 K. The two states' parabolas cross 4.9 eV up, which is the classical barrier to capture without light. Any error in HSE06's gap passes into these energies. Stiff modes rule the phonons' mean energy, so the Huang–Rhys factor is a lower bound. This isn't the light of a transition within Re's own d or f shells, which wasn't calculated. In our tests of an earlier version of this method in GaN, emission peaks were 0.15 to 0.9 eV too low, or 4 to 26% of its gap.", "Where Re has a partly filled d or f shell, its levels are less sure, since r²SCAN misplaces such a shell. The spin isn't settled, since in the first supercell, with three unpaired electrons the charge of +2 lies only about 0.04 eV higher than with one; and with four unpaired electrons the charge of +1 lies only about 0.02 eV higher than with none. That near the valence-band top, and at so high a charge, (+3/+2) may not lie in the gap at all, given the error of the correction for the cell's size.", "With the Fermi level at the valence-band top, the formation energy is 3.91 eV at a charge of +5 and 14.19 eV at −3. By these runs those charges are never stable, and in a larger cell the defect may not keep them.", "At a charge of +4 and −2, where it isn't stable, the last carriers may be the band's own, which only so small a cell holds near the defect. The size correction reaches 2.9 eV in the first supercell, so the energy at a charge of +4 and +3 is less sure. The level (+3/+2) lies inside r²SCAN's own valence band, and would leave the gap if it moved with that edge to HSE06's. The level (0/−1) lies inside r²SCAN's own conduction band, and would leave the gap if it moved with that edge to HSE06's. The level (0/−1) lies so near the conduction-band bottom that the charge −1 may not be stable. HSE06 often makes so wide a gap too narrow, by a few tenths of an eV or, in the widest, by over 2 eV, so levels may lie further from one edge or both than is given, and one just inside the true gap may be missed. The edges' error also passes into the formation energies of charged states, and of those with a shallow or localised carrier.", "The chemical potentials rest on energies at 0 K in r²SCAN+rVV10, by our DFT code, of the elements, the host and any competing phases, each relaxed within its symmetry and searched for lower magnetic states in small cells. Those phases were picked from lists of known and predicted crystals by earlier calculations and learned potentials' estimates, so one may have been missed. Unmeasured cells that seem to be only the host with a little of the guest weren't counted."], "on HSE06": ["Our DFT code then relaxed the perfect cell and 16 of the defect's structures in HSE06, on the same lattice but without dispersion forces. The perfect cell's atoms hardly moved. The valence-band top and the gap of 2.75 eV are HSE06's by our DFT code for the crystal's own cell, whose atoms were relaxed likewise, but on a k-mesh and with its symmetry kept. That hardly changed the gap.", "At each structure's end our DFT code searched for a lower electronic state, with the net spin free. The atoms were held in that search, so it can miss a state that is lower only once they have moved. For the states that count it found none more than 0.03 eV lower.", "At a charge of +2 the defect was also relaxed from the structure and spin that it has in DD-RSH-CAM, which gave no clearly lower state that it holds tightly.", "With r²SCAN+rVV10, VASP also relaxed the states that are stable or nearly so in a larger supercell, of 96 atoms whose images lie 15.8 Å apart, and corrected them likewise. That changed their energies by −0.11 eV at +3, −0.06 eV at +2, −0.04 eV at +1, −0.01 eV at 0 and −0.02 eV at −1. HSE06 wasn't run in that cell, and its energies at those charges are given the same changes. Any other charge takes the change of the nearest one that was repeated.", "As the Fermi level rises through the gap, the defect's charge goes from +2 to +1, then 0. (+2/+1) lies 0.41 eV above the valence-band top and 2.34 eV below the conduction-band bottom. (+1/0) lies 1.00 eV above the valence-band top and 1.75 eV below the conduction-band bottom. No negative state was found to be stable in the gap (though the crossing (0/−1) lies only 0.03 eV inside the conduction band).", "Counting from the valence-band top, the study from r²SCAN+rVV10's energies, in the same gap, has (+3/+2) at 0.15 eV; (+2/+1) at 0.62 eV; (+1/0) at 1.19 eV; (0/−1) at 2.72 eV.", "At a charge of +2, with one unpaired electron and 77% of the atoms' spin on one Re, it has 4 Te at 2.58 Å, where Mg had 4 Te at 2.79 Å. At a charge of +1, with four unpaired electrons and 78% of the atoms' spin on one Re, it has 4 Te at 2.68 Å, where Mg had 4 Te at 2.79 Å. At a charge of 0, with five unpaired electrons and 79% of the atoms' spin on one Re, it has 4 Te at 2.77 Å, where Mg had 4 Te at 2.79 Å.", "The defect's own relaxation in HSE06 gained 0.06 eV at +5, 0.05 eV at +4, 0.02 eV at +3, 0.02 eV at +2, 0.00 eV at +1, 0.01 eV at 0, 0.00 eV at −1, 0.01 eV at −2 and 0.01 eV at −3.", "At a charge of +1 the defect can capture an electron from the conduction-band bottom, which frees 1.75 eV. The atoms then move, by 6.5 amu^½ Å in mass-weighted distance, and give 0.43 eV to phonons, so the emission peaks at 1.33 eV. Of that relaxation, 0.09 eV is the correction for the cell's size, mostly for the ions' polarisation beyond it. The motion and its forces are only those within the cell. By the forces that set off that motion, the phonons' mean energy is 18 meV, and so the Huang–Rhys factor is 23. That makes the band 0.21 eV wide at half its height in the cold, and 0.36 eV at 300 K. The two states' parabolas cross 1.0 eV up, which is the classical barrier to capture without light. Any error in HSE06's gap passes into these energies. Stiff modes rule the phonons' mean energy, so the Huang–Rhys factor is a lower bound. This isn't the light of a transition within Re's own d or f shells, which wasn't calculated. This hybrid's light, as it's calculated here, wasn't checked against measurement.", "Where Re has a partly filled d or f shell, its levels are less sure, since its starting structures and spins come from semilocal functionals, and a hybrid too can misplace such a shell.", "HSE06 often makes so wide a gap too narrow, by a few tenths of an eV or, in the widest, by over 2 eV, so levels may lie further from one edge or both than is given, and one just inside the true gap may be missed."], "on DD-RSH-CAM": ["Our DFT code then relaxed the perfect cell and 15 of the defect's structures in DD-RSH-CAM, on the same lattice but without dispersion forces. The perfect cell's atoms moved by up to 0.01 Å, which gained 0.00 eV, and the defect's structures were given the same moves beforehand. The valence-band top and the gap of 3.36 eV are DD-RSH-CAM's by our DFT code for the crystal's own cell, whose atoms were relaxed likewise, but on a k-mesh and with its symmetry kept. That narrowed the gap by 0.01 eV. DD-RSH-CAM's share of exact exchange falls from 100% at short range to 18% at long range, which is the inverse of the crystal's electronic permittivity, and is half way between at 0.4 Å.", "At each structure's end our DFT code searched for a lower electronic state, with the net spin free. The atoms were held in that search, so it can miss a state that is lower only once they have moved. At a charge of +1 the state that counts is that search's, with four unpaired electrons, and lies 0.38 eV below the state with no net spin from which the search began, which is part of its gain on relaxing.", "With r²SCAN+rVV10, VASP also relaxed the states that are stable or nearly so in a larger supercell, of 96 atoms whose images lie 15.8 Å apart, and corrected them likewise. That changed their energies by −0.11 eV at +3, −0.06 eV at +2, −0.04 eV at +1, −0.01 eV at 0 and −0.02 eV at −1. DD-RSH-CAM wasn't run in that cell, and its energies at those charges are given the same changes. Any other charge takes the change of the nearest one that was repeated.", "As the Fermi level rises through the gap, the defect's charge goes from +3 to +2, then +1, then 0, then −1. (+3/+2) lies 0.04 eV above the valence-band top and 3.31 eV below the conduction-band bottom. (+2/+1) lies 0.44 eV above the valence-band top and 2.92 eV below the conduction-band bottom. (+1/0) lies 1.06 eV above the valence-band top and 2.30 eV below the conduction-band bottom. (0/−1) lies 3.32 eV above the valence-band top and 0.03 eV below the conduction-band bottom.", "Counting from the valence-band top, the study from r²SCAN+rVV10's energies, in HSE06's gap of 2.8 eV, has (+3/+2) at 0.15 eV; (+2/+1) at 0.62 eV; (+1/0) at 1.19 eV; (0/−1) at 2.72 eV. That puts (+3/+2) 2.60 eV, (+2/+1) 2.13 eV, (+1/0) 1.56 eV and (0/−1) 0.04 eV below HSE06's conduction-band bottom.", "At a charge of +3, with two unpaired electrons and 81% of the atoms' spin on one Re, it has 4 Te at 2.55 Å, where Mg had 4 Te at 2.78 Å. At a charge of +2, with three unpaired electrons and 84% of the atoms' spin on one Re, it has 4 Te at 2.62 Å, where Mg had 4 Te at 2.78 Å. At a charge of +1, with four unpaired electrons and 83% of the atoms' spin on one Re, it has 4 Te at 2.70 Å, where Mg had 4 Te at 2.78 Å. At a charge of 0, with five unpaired electrons and 83% of the atoms' spin on one Re, it has 4 Te at 2.81 Å, where Mg had 4 Te at 2.78 Å. At a charge of −1, with four unpaired electrons and 82% of the atoms' spin on one Re, it has 4 Te at 2.75 Å, where Mg had 4 Te at 2.78 Å.", "The defect's own relaxation in DD-RSH-CAM gained 0.09 eV at +5, 0.04 eV at +4, 0.02 eV at +3, 0.01 eV at +2, 0.38 eV at +1, 0.03 eV at 0, 0.01 eV at −1, 0.01 eV at −2 and 0.05 eV at −3.", "At a charge of +1 the defect can capture an electron from the conduction-band bottom, which frees 2.30 eV. The atoms then move, by 5.9 amu^½ Å in mass-weighted distance, and give 0.43 eV to phonons, so the emission peaks at 1.87 eV. Of that relaxation, 0.09 eV is the correction for the cell's size, mostly for the ions' polarisation beyond it. The motion and its forces are only those within the cell. By the forces that set off that motion, the phonons' mean energy is 19 meV, and so the Huang–Rhys factor is 23. That makes the band 0.21 eV wide at half its height in the cold, and 0.36 eV at 300 K. The two states' parabolas cross 2.0 eV up, which is the classical barrier to capture without light. Any error in DD-RSH-CAM's gap passes into these energies. Stiff modes rule the phonons' mean energy, so the Huang–Rhys factor is a lower bound. This isn't the light of a transition within Re's own d or f shells, which wasn't calculated. This hybrid's light, as it's calculated here, wasn't checked against measurement.", "Where Re has a partly filled d or f shell, its levels are less sure, since its starting structures and spins come from semilocal functionals, and a hybrid too can misplace such a shell. That near the valence-band top, and at so high a charge, (+3/+2) may not lie in the gap at all, given the error of the correction for the cell's size.", "The level (0/−1) lies so near the conduction-band bottom that the charge −1 may not be stable."]}, "run_times": ["HSE06 single point, with a search for lower states, in our DFT code, 2 runs (48 atoms): 219 to 261 s each on 8 vCPUs (AMD EPYC).", "HSE06 relaxation, with a search for lower states, in our DFT code, 17 runs (48 atoms): 130 to 3,530 s each on 8 vCPUs (AMD EPYC, Intel Xeon).", "HSE06 band edges of the host in our DFT code, 2 runs (8 atoms): 9 to 11 s each on 16 vCPUs (AMD EPYC).", "HSE06 relaxation of the host's own cell in our DFT code (8 atoms): 12 s on 8 vCPUs (Intel Xeon).", "DD-RSH-CAM single point, with a search for lower states, in our DFT code, 2 runs (48 atoms): 329 to 356 s each on 8 vCPUs (AMD EPYC).", "DD-RSH-CAM relaxation, with a search for lower states, in our DFT code, 16 runs (48 atoms): 253 to 3,845 s each on 8 vCPUs (AMD EPYC, Intel Xeon).", "DD-RSH-CAM band edges of the host in our DFT code, 2 runs (8 atoms): 10 to 13 s each on 16 vCPUs (AMD EPYC).", "DD-RSH-CAM relaxation of the host's own cell in our DFT code (8 atoms): 51 s on 8 vCPUs (Intel Xeon).", "HSE06 single point of a reference in our DFT code, 2 runs (2 atoms): 20 to 37 s each on 8 vCPUs (AMD EPYC, Intel Xeon).", "r²SCAN+rVV10 single point, with a search for lower states, in our DFT code, 6 runs (48 atoms): 72 to 405 s each on 8 vCPUs (AMD EPYC, Intel Xeon).", "r²SCAN+rVV10 single point of a reference in our DFT code, 2 runs (2 atoms): 6 to 7 s each on 8 vCPUs (AMD EPYC, Intel Xeon).", "G₀W₀ of the host in our DFT code (8 atoms): 24 s on 16 vCPUs (Intel Xeon).", "G₀W₀ of a doped supercell in our DFT code (48 atoms): 169 s on 16 vCPUs (Intel Xeon)."]}